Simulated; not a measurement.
{"formula": "La2O2(CN2)", "space_group": "P-3m1", "property": "effective masses", "method": {"name": "r²SCAN without spin–orbit coupling or phonons, as the bare bands' conductivity masses, averaged over each edge's carriers at 300 K", "program": "The DFT code and BoltzTraP2 26.3.1", "known_error": "In our tests against HSE06 with spin–orbit coupling, r²SCAN's mean masses were 8% off for the electrons of 12 semiconductors and 13% off for the holes of nine, which were mostly too light."}, "notes": ["A carrier's mass is the harmonic mean over directions.", "The distance to the next band is the least at one k-point, among the states within 0.1 eV of the edge.", "Coordinates of k are in the reciprocal axes of the conventional cell.", "The remaining notes are on the crystal's structure and ground state.", "The gap in r²SCAN is typically 20 to 30% too narrow, by our tests."], "caution": "Some of these results are doubtful; see the notes after them.", "structure": {"cell": {"a": 3.999, "c": 8.404}, "sites": [["La", "2d", "1/3", "2/3", 0.3173], ["C", "1a", 0, 0, 0], ["O", "2d", "1/3", "2/3", 0.6034], ["N", "2c", 0, 0, 0.1462]], "relaxed_in": "r²SCAN", "starting_structure": "a calculated one, made by putting other elements into a structure from the Materials Project or the Crystallography Open Database and relaxing it with the learned potential PET-OMat"}, "values": {"electron_mass_mₑ": 1.8, "electron_masses_by_direction_mₑ": {"in the ab plane": 1.2, "along c": 24}, "electron_density_of_states_mass_mₑ": 3.5, "effective_density_of_conduction_states_at_300_K_per_cm3": 1.7e+20, "conduction_bottom_at": "K", "distance_to_the_next_conduction_band_eV": 0.88, "hole_mass_mₑ": 2.4, "hole_masses_by_direction_mₑ": {"in the ab plane": 16, "along c": 0.88}, "hole_density_of_states_mass_mₑ": 15, "effective_density_of_valence_states_at_300_K_per_cm3": 1.4e+21, "valence_top_at": "near k = (0.11, 0.05, 0.07)", "distance_to_the_next_valence_band_eV": 0.0}, "ground_state": {"method": "r²SCAN", "program": "dft", "energy_above_hull_meV_per_atom": 0, "magnetic_order": "none"}, "notes_on_the_results": {"notes": ["HSE06 puts the conduction bottom at Γ, so the electrons' masses may differ from these."]}, "run_times": {"this_property": ["r²SCAN single point with band energies, 4 runs (7 atoms, 108 k-points): from 6 s (bands at 1 k-point) to 15 s (bands at 286 k-points) on 4 vCPUs (AMD EPYC), summing to 43 s.", "r²SCAN single point with band energies, 2 runs (7 atoms, 108 k-points, bands at 320 k-points): 4 to 8 s each on 16 vCPUs (AMD EPYC).", "BoltzTraP2, band interpolation and Boltzmann transport (7 atoms, 4 bands, 575 irreducible k-points): 11 s on 4 vCPUs (AMD EPYC).", "Together these used 6.8 vCPU-minutes."]}}